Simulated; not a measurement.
{"formula": "YCr2O6", "space_group": "P-31m", "property": "electric field gradients and quadrupole couplings", "method": {"name": "r²SCAN+U (U = 1 eV on Cr)", "program": "dft", "known_error": "In our tests on 74 crystals, none a known magnet or with a U, 83 quadrupole couplings lay typically 10% from the measured ones, but small ones can be far off, and in four salts with nearly degenerate d orbitals Fe's Mössbauer splittings were mostly 1.6 to 3 times too large."}, "notes": ["The gradients are for atoms at rest. Vzz is the tensor's principal value of largest size. A coupling is the size of eQVzz/h, for the isotope's tabulated quadrupole moment Q (Stone, IAEA, INDC(NDS)-0833, 2021).", "The gradients are those of the magnetic state, whose order, uneven filling of the orbitals or slight distortion can give a site a gradient or an asymmetry that the structure's symmetry forbids. Where it makes a site's atoms differ, the largest is given. An NQR line leaves out the hyperfine field of that order, which would split it.", "The remaining notes are on the crystal's structure and ground state.", "r²SCAN+U can choose the wrong magnetic order, or give one to a crystal that really has none."], "caution": "Some of these results are doubtful; see the notes after them.", "structure": {"cell": {"a": 4.946, "c": 4.793}, "sites": [["Y", "1a", 0, 0, 0], ["Cr", "2d", "1/3", "2/3", 0.5], ["O", "6k", 0.3721, 0, 0.2838]], "relaxed_in": "r²SCAN+U (U = 1 eV on Cr)", "starting_structure": "a calculated one from the Open Quantum Materials Database"}, "values": {"sites": {"Y": {"Vzz_1e21_V_per_m2": -1.06, "asymmetry": 0.0}, "Cr": {"Vzz_1e21_V_per_m2": -0.76, "asymmetry": 0.0, "isotope": "53Cr", "quadrupole_coupling_size_MHz": 2.75, "highest_NQR_line_MHz": 1.38}, "O": {"Vzz_1e21_V_per_m2": -1.05, "asymmetry": 0.04, "Vzz_axis": "at 62° to its shortest bond (to Cr)", "isotope": "17O", "quadrupole_coupling_size_MHz": 0.653, "highest_NQR_line_MHz": 0.196}}}, "ground_state": {"method": "r²SCAN+U", "program": "dft", "energy_above_hull_meV_per_atom": 102, "magnetic_order": "ferromagnetic"}, "notes_on_the_results": {"notes": ["Among the atoms of O, Vzz lies along 3 different directions.", "By Löwdin's projections, O's p orbital along the axis of Vzz holds 1.64 electrons, and the two across it 1.62 each on average. These counts move charge from anions to cations, so they compare only between sites with like neighbours, and to about 0.03 electron. In our tests an imbalance of under 0.2 electron followed the gradient poorly.", "At Y and Cr, a coarser mesh of k-points may change the gradient by up to a quarter, or by 0.04 × 10²¹ V/m² where it is small.", "The remaining notes are on the crystal's structure and ground state.", "The Cr ions lie on a symmetry axis and, by a rough count from the net moment, may have their d level partly filled, and no run started from a Jahn–Teller distortion that alternates from ion to ion. So r²SCAN+U could have missed a gap that needs such a distortion, or an order of the orbitals or charges.", "The electrons with a U may settle in several states, and this is the lowest that a search found in this cell.", "The crystal comes out as a metal with its U, which suits insulators: a U favours moments, and an order of charges or orbitals that would open a gap can be missed."]}, "run_times": {"this_property": ["r²SCAN+U single point with electric field gradients, 2 runs (9 atoms, spin-polarised): 41 s (13×13×13 k-mesh) and 82 s (17×17×17 k-mesh) on 16 vCPUs (Intel Xeon).", "r²SCAN+U single point (9 atoms, 1,200 k-points, spin-polarised): 16 s on 16 vCPUs (AMD EPYC).", "Together these used 37 vCPU-minutes."]}}